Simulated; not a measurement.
{"formula": "Rb6Zn2O5", "space_group": "C2/m", "property": "band gap", "method": {"name": "HSE06, without phonons or spin–orbit coupling, but for the values that name the coupling", "program": "dft", "known_error": "In our tests on 31 oxides and halides of Zn, Cd, Ga, In, Ge, Sn or Sb, HSE06's gap was nearly always narrower than the measured one, by 0.55 eV on average."}, "notes": ["Coordinates of k are in the reciprocal axes of the conventional cell."], "structure": {"cell": {"a": 6.963, "b": 12.138, "c": 6.846, "beta": 90.44}, "sites": [["Rb", "4g", 0, 0.2317, 0], ["Rb", "4h", 0, 0.2181, 0.5], ["Rb", "4i", 0.3458, 0, 0.6888], ["Zn", "4i", 0.2061, 0, 0.1877], ["O", "2a", 0, 0, 0], ["O", "8j", 0.1931, 0.3657, 0.7247]], "relaxed_in": "r²SCAN", "starting_structure": "a calculated one, made by putting other elements into a structure from the Materials Project or the Crystallography Open Database and relaxing it with the learned potential PET-OMat"}, "values": {"band_gap_eV": 2.79, "gap_type": "indirect", "valence_top_at": "zone-boundary point k = (0, 1, 0)", "conduction_bottom_at": "Γ", "least_direct_gap_eV": 2.9, "least_direct_gap_at": "Γ", "band_gap_with_spin_orbit_eV": 2.79}, "ground_state": {"method": "r²SCAN", "program": "dft", "energy_above_hull_meV_per_atom": 8, "band_gap_eV": 1.84, "magnetic_order": "none"}, "notes_on_the_results": {"notes": ["Spin–orbit coupling doesn't change the gap in r²SCAN on this structure, and so is taken not to change HSE06's."]}, "run_times": {"this_property": ["HSE06 single point with band energies (13 atoms, 32 k-points, bands at 2 k-points): 16 s on 16 vCPUs (Intel Xeon).", "r²SCAN+SOC single point with band energies (13 atoms, 32 k-points, with a search for the band edges over many further k-points): 21 s on 16 vCPUs (Intel Xeon).", "Together these used 9.9 vCPU-minutes.", "Of these, the runs added for a study of the band edges with spin–orbit coupling (methods run: r²SCAN+SOC) used 5.6 vCPU-minutes.", "A calculation may also rest on runs that weren't added for it."]}}